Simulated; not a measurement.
{"formula": "SrAlP", "space_group": "Pnma", "property": "orbital make-up of the electronic states", "method": {"name": "r²SCAN, with Löwdin's projections of the states", "program": "our DFT code", "known_error": "In our tests on 61 crystals, our DFT code and VASP agreed within 0.05 eV on a centre and 1 point on a share nine times in ten, but another choice of orbitals often changes a share by 10 to 60% of itself, and typically moves a centre by 0.1 eV, or by 0.3 for an early metal's d and 0.7 for a metal's p."}, "notes": ["Our DFT code projects the states on free atoms' orbitals, made orthogonal by Löwdin's method, and our own script averages over energy, so counts and shares are approximate.", "A shell's centre is the mean energy of the middle 80% of its filled states, over all its element's atoms, and its marks are the means around their 10% and 90% points. Its count includes its share of the bonds, so a formally empty shell has one too.", "Energies are from the Fermi level, and states are counted down to −17 eV. A shell may have gaps between its marks, so its centre is a mean and needn't be a level. Weight in a distant band can pull a mark far out, and the centre too.", "Densities of states are of both spins, and are converged to about 5%, except beside narrow peaks and in dips. Those at the Fermi level are averaged over about 0.1 eV, so beside a steep edge they take in its tail.", "The rest of the states lies in shells that aren't named, such as most elements' outer s, or in no orbital, as between the atoms. Most metals' empty p shells aren't projected on, so their neighbours' counts and shares take in part of that weight.", "The empty d shell of Sr is projected on for the shares, and not for the counts.", "The d shell of Sr is wide enough to take in part of the neighbours' states, so its weight at the Fermi level can be too high."], "caution": "The crystal's structure or ground state is in some doubt; see the notes after the results.", "values": {"filled_shells": {"Al 3p": {"electrons_per_atom": 2.2, "centre_eV": null, "lower_mark_eV": null, "upper_mark_eV": -1.4}, "P 3p": {"electrons_per_atom": 4.4, "centre_eV": -3.15, "lower_mark_eV": -5.6, "upper_mark_eV": -1.8}}, "states_at_the_fermi_level_per_eV_per_atom": 0.05, "mean_states_per_eV_per_atom_in_ranges_from_the_fermi_level": {"−1.5 to 0 eV": 0.12, "−0.3 to 0 eV": 0.083, "0 to 0.3 eV": 0.083, "0 to 1.5 eV": 0.42}, "shares_at_the_fermi_level_percent": {"Al 3p": 43, "Sr 4d": 29, "P 3p": 13, "the rest": 14}, "states_at_the_fermi_level_per_eV_per_atom_of_its_element": {"Sr 4d": 0.043, "Al 3p": 0.065, "P 3p": 0.02}}, "structure": {"cell": {"a": 7.212, "b": 4.684, "c": 8.748}, "sites": [["Sr", "4c", 0.1286, 0.25, 0.1616], ["Al", "4c", 0.4895, 0.25, 0.9185], ["P", "4c", 0.1654, 0.25, 0.8174]], "relaxed_in": "r²SCAN", "starting_structure": "a calculated one from the Alexandria database"}, "ground_state": {"method": "r²SCAN", "program": "our DFT code", "energy_above_hull_meV_per_atom": 57, "magnetic_order": "none"}, "notes_on_the_results": {"notes": ["Part of Al 3p lies far down, among the s bands, which pull its lower mark down to −9.7 eV, and can pull its centre too, which comes out at −3.99 eV, so neither is given as a value.", "Within 1.5 eV of the Fermi level the density of states, per eV and atom and averaged over about 0.1 eV, is highest (0.62) at +1.40 eV. Within 1.5 eV of the Fermi level it is lowest (0.035) at +0.05 eV.", "The remaining notes are on the crystal's structure and ground state.", "The ground state's bands, in r²SCAN, touch or overlap only slightly, and that functional can close a real gap."]}, "run_times": {"this_property": ["Our DFT code, r²SCAN single point with density of states, 2 runs (12 atoms, 160 k-points, 1,008-point k-mesh for the density of states): 21 to 23 s each on 16 vCPUs (AMD EPYC).", "Of these, the runs added for the analysis of the shells (methods run: r²SCAN) used 5.6 vCPU-minutes.", "Of these, the runs added for the analysis of the Fermi level (methods run: r²SCAN) used 6.1 vCPU-minutes.", "A calculation may also rest on runs that weren't added for it."]}}